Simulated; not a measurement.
{"material": "amorphous SiO₂/largely crystalline HfO₂ with an oxide layer of 50% Al and 50% Ba", "family": "dipole layers between amorphous silica and largely crystalline hafnia", "design": {"dopant": "Ba", "codopant": "Al", "share": 50}, "added_cations_1e14_per_cm2": {"Al": 3.63, "Ba": 3.63}, "method": "Learned potentials made this structure. NEP89 quenched the two films, and PET-MAD relaxed them, and then, with every mass set to 25 u, melted the middle of the stack at 5000 K, held it at 3200 K for 4.5 ps, cooled it to 1400 K in 9 ps and then to 100 K, and relaxed it. r²SCAN at 500 eV (PAW, Γ point, dipole correction) then relaxed it for up to 12 steps, towards 0.12 eV/Å. Atoms tagged 0 stayed where the potentials put them, and those tagged 2 moved as one body. The undoped stacks' and crystalline oxides' values were calculated beforehand in the DFT code, with the same PAW files. A threshold shift is the vacuum step of a blank, which is the same stack with a layer of HfO₂, less this stack's.", "check_against_measurements": "This method missed its check: for six elements, differences between mean shifts were 0.32 V off, where 0.25 was allowed and predicting no change gives 0.44. That supports a large change's direction, and not its size. The other quantities are unchecked. Measured with Al alone, in other stacks: +40 mV for each 10¹⁴/cm² (Suarez-Segovia et al., IEEE Electron Device Letters), and +0.12 V for 0.56 nm of its oxide (Zheng et al., IEEE Transactions on Electron Devices, 2022). No measured shift was compared for Ba.", "limits": "There is no silicon channel, gate metal or fixed charge, and the layer was put at the interface by hand. The potentials have no explicit long-range electrostatics. PET-MAD's energies favour large dipoles more than r²SCAN's do, so it probably exaggerates differences between layers. The slab's free faces can set its gap. The melt's height is fixed by an assumed volume for each oxide, which the added thickness mostly repeats.", "note": "This is one small glass. Its step scatters from glass to glass by 0.6 to 1.2 V, depending on the layer, so only the mean of many is a prediction. A state's shares are as the DFT code divides it among the atoms, and another division would give other shares.", "zero_of_the_shifts": "The blank only adds HfO₂ to HfO₂, which should shift nothing, yet its vacuum step lies 0.26 ± 0.05 V from that of the stack with no layer, for an unknown cause. So the zero of these shifts is unsure by about that much, and those from the blank were mostly more negative than the measured ones.", "threshold_shift_of_all_cells_V": {"mean": -0.695, "standard_error": 0.081, "cells": 128, "mean_from_the_stack_with_no_layer": -0.43}, "r2SCAN": {"vacuum_step_hafnia_less_silica_eV": -0.592, "slab_gap_eV": 4.528, "highest_filled_state_shares": {"O": 0.95, "Si": 0.0, "Hf": 0.05, "Al": 0.0, "Ba": 0.0}, "lowest_empty_state_shares": {"O": 0.4, "Si": 0.0, "Hf": 0.6, "Al": 0.0, "Ba": 0.0}, "threshold_shift_V": -0.638, "largest_force_left_eV_per_angstrom": 0.091, "dopants": {"Al": {"effective_coordination_number": 3.92, "oxygen_bond_angstrom": 1.76, "share_of_its_oxygens_on_Si": 0.25, "share_of_its_oxygens_on_Hf": 0.5}, "Ba": {"effective_coordination_number": 6.09, "oxygen_bond_angstrom": 2.791, "share_of_its_oxygens_on_Si": 0.35, "share_of_its_oxygens_on_Hf": 0.52}}, "Si_O_Si_bridges": 46, "oxygens_on_one_Si": 4, "O_O_bonds": 0}, "structure_from_the_learned_potentials": {"cell_angstrom": [10.5, 10.5, 29.0], "elements": "O Si O O Si Si O O O O O Si O Si O Si O O Si O O O O Si Si O Si O Si O Si O O O Si Si O O Si O O O Si O Si O Si Si Si O O O Si Si O O O Si O O O O O O O Si O O O O O O O O O Hf Hf O O O O O O O O Hf O O O O O O O Hf O O O O O O Hf Hf O O O O Hf O Hf Hf O O O Hf Hf O O O O Hf O O O Hf O Hf O O O Hf Hf Hf O Hf O Hf O Hf Hf Hf Hf O O Hf O O Al O Al Ba O Ba O Al Ba O Al O Ba O O O", "tags": "100000110010011000101101101111001010101110010001001100001110001000001010212211122222122112221212211112211111122111121221112122222222221111221111111111111111111111", "positions_angstrom": [[8.45, 9.453, 9.634], [5.124, 1.172, 6.234], [5.323, 3.706, 8.572], [8.865, 1.651, 5.936], [7.66, 2.62, 6.455], [10.136, 1.412, 6.907], [9.399, 1.854, 10.62], [3.39, 0.607, 10.401], [8.237, 4.099, 6.203], [4.528, 6.225, 8.578], [0.206, 8.58, 12.29], [8.641, 9.618, 8.063], [7.549, 8.554, 5.212], [2.258, 1.562, 11.087], [2.908, 2.694, 12.009], [0.167, 6.698, 8.598], [8.772, 8.165, 7.361], [3.753, 8.69, 9.038], [2.824, 9.939, 9.394], [9.89, 0.076, 7.785], [10.185, 4.258, 10.189], [5.052, 0.988, 12.685], [0.75, 8.021, 7.801], [9.76, 7.481, 11.554], [1.51, 9.5, 11.897], [2.434, 0.303, 8.097], [7.32, 8.807, 10.596], [8.18, 7.852, 11.587], [3.13, 4.317, 11.682], [3.385, 4.453, 10.06], [5.025, 7.752, 8.622], [9.002, 6.321, 5.393], [6.037, 1.79, 10.276], [10.246, 2.674, 7.935], [9.069, 2.072, 12.224], [6.013, 2.256, 8.768], [9.25, 1.426, 16.218], [3.163, 4.462, 7.174], [10.37, 2.736, 9.593], [1.588, 4.881, 11.965], [6.739, 10.028, 11.454], [3.552, 1.296, 5.853], [1.809, 5.321, 6.872], [1.294, 0.638, 12.036], [9.44, 5.14, 6.421], [1.423, 5.681, 8.425], [2.34, 0.419, 6.487], [0.014, 4.686, 11.736], [8.935, 7.883, 5.753], [7.305, 10.165, 7.339], [1.628, 9.281, 10.276], [9.83, 3.49, 12.638], [4.047, 4.688, 8.566], [1.264, 8.144, 6.252], [5.156, 1.198, 7.871], [0.493, 4.634, 6.152], [6.195, 8.004, 9.75], [6.284, 1.059, 11.682], [9.509, 1.122, 13.442], [9.471, 5.82, 7.899], [0.996, 1.225, 6.082], [10.416, 8.448, 5.348], [9.808, 6.039, 12.329], [2.024, 6.709, 6.006], [6.22, 2.295, 5.743], [6.49, 9.203, 6.291], [7.465, 2.416, 8.059], [5.609, 8.139, 7.146], [10.272, 7.15, 10.069], [2.268, 9.375, 5.965], [1.374, 2.246, 9.917], [5.518, 10.246, 5.556], [4.414, 4.994, 23.738], [5.226, 4.964, 20.023], [6.898, 10.242, 21.971], [8.373, 3.243, 23.357], [9.436, 6.7, 19.614], [5.639, 8.548, 20.022], [0.213, 1.548, 20.205], [1.649, 3.239, 21.972], [4.416, 8.491, 23.735], [6.896, 3.244, 21.975], [9.621, 3.251, 21.77], [4.417, 1.492, 23.735], [0.246, 6.821, 17.953], [5.784, 4.994, 22.265], [4.374, 10.245, 21.778], [2.759, 3.632, 18.796], [6.481, 5.149, 16.021], [1.649, 6.739, 21.974], [1.974, 1.487, 23.785], [9.668, 1.495, 23.724], [8.268, 3.549, 17.694], [0.535, 4.99, 22.257], [0.283, 3.256, 18.09], [7.228, 8.494, 23.786], [1.973, 4.987, 23.787], [8.392, 1.59, 19.361], [3.118, 8.718, 19.64], [2.583, 8.931, 16.724], [1.539, 1.751, 18.66], [0.538, 8.489, 22.255], [4.37, 6.745, 21.779], [5.744, 3.064, 17.98], [4.728, 10.4, 17.668], [2.263, 1.336, 16.907], [7.625, 1.625, 17.424], [1.786, 4.808, 16.11], [6.936, 8.34, 18.3], [0.539, 1.489, 22.254], [7.229, 1.492, 23.785], [8.285, 9.336, 14.616], [6.872, 0.841, 15.466], [9.418, 10.254, 19.603], [4.504, 3.059, 19.599], [1.974, 8.491, 23.785], [0.539, 10.257, 18.374], [6.898, 6.742, 21.976], [1.651, 10.24, 21.969], [1.443, 5.009, 17.975], [5.501, 6.735, 18.15], [5.644, 1.418, 20.172], [9.667, 4.995, 23.731], [9.35, 3.398, 19.583], [9.669, 8.491, 23.726], [8.374, 6.741, 23.359], [4.369, 3.248, 21.78], [9.621, 6.744, 21.77], [7.227, 4.992, 23.788], [3.119, 3.238, 23.364], [8.375, 10.241, 23.355], [5.786, 1.492, 22.264], [9.624, 10.243, 21.77], [3.121, 10.239, 23.361], [8.361, 8.457, 19.822], [6.763, 4.931, 17.956], [3.14, 1.329, 19.761], [4.275, 6.891, 19.676], [3.121, 6.739, 23.364], [5.787, 8.493, 22.263], [4.45, 10.316, 19.631], [8.152, 5.022, 19.78], [0.275, 5.042, 20.046], [1.558, 8.404, 18.383], [2.76, 6.498, 18.471], [3.617, 0.647, 14.867], [4.126, 10.171, 13.513], [7.917, 10.131, 18.005], [3.352, 0.022, 16.488], [8.559, 6.817, 15.366], [6.534, 8.314, 16.345], [4.253, 6.969, 15.659], [7.427, 2.042, 12.368], [8.63, 0.526, 14.849], [0.956, 2.565, 15.085], [8.103, 6.722, 17.923], [6.589, 9.548, 15.133], [4.168, 4.79, 12.775], [5.137, 3.014, 14.494], [0.339, 8.376, 20.131], [2.834, 9.216, 12.749], [5.247, 9.025, 14.17]]}, "structure_after_r2SCAN": {"cell_angstrom": [10.5, 10.5, 29.0], "elements": "O Si O O Si Si O O O O O Si O Si O Si O O Si O O O O Si Si O Si O Si O Si O O O Si Si O O Si O O O Si O Si O Si Si Si O O O Si Si O O O Si O O O O O O O Si O O O O O O O O O Hf Hf O O O O O O O O Hf O O O O O O O Hf O O O O O O Hf Hf O O O O Hf O Hf Hf O O O Hf Hf O O O O Hf O O O Hf O Hf O O O Hf Hf Hf O Hf O Hf O Hf Hf Hf Hf O O Hf O O Al O Al Ba O Ba O Al Ba O Al O Ba O O O", "tags": "100000110010011000101101101111001010101110010001001100001110001000001010212211122222122112221212211112211111122111121221112122222222221111221111111111111111111111", "positions_angstrom": [[8.484, 9.401, 9.624], [5.124, 1.172, 6.234], [5.323, 3.706, 8.572], [8.865, 1.651, 5.936], [7.66, 2.62, 6.455], [10.136, 1.412, 6.907], [9.267, 1.795, 10.518], [3.362, 0.549, 10.39], [8.237, 4.099, 6.203], [4.528, 6.225, 8.578], [0.184, 8.476, 12.246], [8.641, 9.618, 8.063], [7.549, 8.554, 5.212], [2.243, 1.474, 11.119], [2.89, 2.635, 12.009], [0.167, 6.698, 8.598], [8.772, 8.165, 7.361], [3.753, 8.69, 9.038], [2.786, 9.91, 9.371], [9.89, 0.076, 7.785], [10.131, 4.191, 10.175], [4.968, 0.775, 12.552], [0.75, 8.021, 7.801], [9.718, 7.376, 11.552], [1.482, 9.354, 11.784], [2.434, 0.303, 8.097], [7.342, 8.77, 10.582], [8.145, 7.724, 11.515], [3.083, 4.263, 11.667], [3.363, 4.409, 10.044], [5.025, 7.752, 8.622], [9.002, 6.321, 5.393], [6.005, 1.745, 10.251], [10.246, 2.674, 7.935], [8.946, 1.954, 12.127], [6.013, 2.256, 8.768], [9.163, 0.827, 15.908], [3.163, 4.462, 7.174], [10.318, 2.673, 9.591], [1.529, 4.789, 11.928], [6.856, 10.027, 11.438], [3.552, 1.296, 5.853], [1.809, 5.321, 6.872], [1.367, 0.49, 12.106], [9.44, 5.14, 6.421], [1.423, 5.681, 8.425], [2.34, 0.419, 6.487], [-0.038, 4.559, 11.731], [8.935, 7.883, 5.753], [7.305, 10.165, 7.339], [1.497, 9.307, 10.148], [9.781, 3.324, 12.6], [4.047, 4.688, 8.566], [1.264, 8.144, 6.252], [5.156, 1.198, 7.871], [0.493, 4.634, 6.152], [6.182, 8.023, 9.739], [6.248, 1.006, 11.651], [9.37, 0.804, 13.147], [9.471, 5.82, 7.899], [0.996, 1.225, 6.082], [10.416, 8.448, 5.348], [9.752, 5.918, 12.313], [2.024, 6.709, 6.006], [6.22, 2.295, 5.743], [6.49, 9.203, 6.291], [7.465, 2.416, 8.059], [5.609, 8.139, 7.146], [10.279, 7.078, 10.079], [2.268, 9.375, 5.965], [1.287, 2.138, 9.994], [5.518, 10.246, 5.556], [4.344, 4.27, 23.264], [5.174, 4.251, 19.483], [6.829, 9.519, 21.497], [8.304, 2.52, 22.883], [9.353, 6.005, 19.151], [5.554, 7.853, 19.582], [0.119, 0.828, 19.738], [1.579, 2.516, 21.498], [4.346, 7.768, 23.261], [6.826, 2.52, 21.501], [9.551, 2.528, 21.296], [4.347, 0.769, 23.261], [0.132, 6.081, 17.416], [5.714, 4.27, 21.791], [4.304, 9.521, 21.304], [2.678, 2.903, 18.346], [6.34, 4.486, 15.659], [1.579, 6.016, 21.5], [1.904, 0.764, 23.311], [9.599, 0.772, 23.25], [8.144, 2.918, 17.324], [0.465, 4.267, 21.783], [0.21, 2.565, 17.599], [7.158, 7.771, 23.312], [1.903, 4.264, 23.313], [8.301, 0.922, 18.952], [3.022, 8.03, 19.142], [2.478, 8.182, 16.244], [1.454, 1.067, 18.252], [0.468, 7.765, 21.78], [4.3, 6.022, 21.305], [5.618, 2.348, 17.467], [4.673, 9.606, 17.234], [2.157, 0.528, 16.552], [7.491, 0.987, 17.049], [1.946, 4.039, 15.692], [6.817, 7.68, 17.84], [0.469, 0.766, 21.78], [7.159, 0.768, 23.311], [8.322, 8.809, 14.248], [6.793, 0.231, 15.096], [9.304, 9.569, 19.135], [4.421, 2.334, 19.142], [1.904, 7.768, 23.311], [0.412, 9.511, 17.93], [6.828, 6.019, 21.501], [1.581, 9.517, 21.495], [1.388, 4.29, 17.508], [5.364, 6.11, 17.673], [5.577, 0.706, 19.68], [9.597, 4.272, 23.257], [9.27, 2.73, 19.129], [9.599, 7.768, 23.252], [8.305, 6.018, 22.884], [4.299, 2.525, 21.306], [9.551, 6.02, 21.296], [7.157, 4.269, 23.314], [3.049, 2.515, 22.89], [8.305, 9.518, 22.881], [5.716, 0.769, 21.79], [9.554, 9.52, 21.296], [3.051, 9.516, 22.887], [8.271, 7.76, 19.34], [6.635, 4.295, 17.6], [3.063, 0.623, 19.333], [4.172, 6.222, 19.215], [3.051, 6.015, 22.89], [5.717, 7.77, 21.789], [4.356, 9.601, 19.191], [8.072, 4.349, 19.401], [0.207, 4.33, 19.566], [1.445, 7.668, 17.905], [2.607, 5.778, 18.128], [3.585, 0.04, 14.594], [4.191, 9.764, 13.19], [7.777, 9.477, 17.589], [3.274, -0.74, 16.11], [8.484, 6.157, 15.011], [6.513, 7.636, 15.846], [4.219, 6.358, 14.986], [7.324, 2.045, 12.348], [8.558, 0.008, 14.507], [0.921, 1.828, 14.765], [7.963, 6.02, 17.508], [6.608, 8.943, 14.712], [4.079, 4.793, 12.767], [4.842, 2.524, 14.627], [0.269, 7.604, 19.657], [2.864, 8.888, 12.408], [5.324, 8.543, 13.632]]}, "run_times": ["melt and quench of 2 cells with the learned potential PET-MAD, 64 runs (162 atoms): 2,515 to 5,271 s each on 4 vCPUs (AMD EPYC, Intel Xeon).", "r²SCAN relaxation, 128 runs (162 atoms): 84 to 915 s each on 16 vCPUs (AMD EPYC, Intel Xeon).", "HSE06 single point, 4 runs (162 atoms): 379 to 1,149 s each on 16 vCPUs (AMD EPYC, Intel Xeon)."]}